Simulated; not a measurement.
{"formula": "SrSnTeO6", "space_group": "P312", "property": "effective masses", "method": {"name": "r²SCAN without spin–orbit coupling or phonons, as the bare bands' conductivity masses, averaged over each edge's carriers at 300 K", "program": "The DFT code and BoltzTraP2 26.3.1", "known_error": "We have no test on bands as narrow as its holes', whose masses depend strongly on the functional, and whose real carriers often hop as small polarons, while in our tests the electrons' masses of 12 semiconductors were 8% off HSE06's."}, "notes": ["A carrier's mass is the harmonic mean over directions.", "The distance to the next band is the least at one k-point, among the states within 0.1 eV of the edge.", "Coordinates of k are in the reciprocal axes of the conventional cell.", "The remaining notes are on the crystal's structure and ground state.", "The gap in r²SCAN is typically 20 to 30% too narrow, by our tests."], "values": {"electron_mass_mₑ": 0.45, "electron_masses_by_direction_mₑ": {"in the ab plane": 0.41, "along c": 0.57}, "electron_density_of_states_mass_mₑ": 0.45, "effective_density_of_conduction_states_at_300_K_per_cm3": 7.5e+18, "conduction_bottom_at": "Γ", "distance_to_the_next_conduction_band_eV": 3.02, "hole_mass_mₑ": 6.6, "hole_masses_by_direction_mₑ": {"in the ab plane": 8.4, "along c": 4.6}, "hole_density_of_states_mass_mₑ": 10, "effective_density_of_valence_states_at_300_K_per_cm3": 7.9e+20, "valence_top_at": "near k = (0.66, −0.32, 0.23)", "distance_to_the_next_valence_band_eV": 0.01}, "structure": {"cell": {"a": 5.319, "c": 5.368}, "sites": [["Sr", "1a", 0, 0, 0], ["Sn", "1d", "1/3", "2/3", 0.5], ["Te", "1f", "2/3", "1/3", 0.5], ["O", "6l", 0.3847, 0.0186, 0.705]], "relaxed_in": "r²SCAN", "starting_structure": "a calculated one, made by putting other elements into a structure from the Materials Project or the Crystallography Open Database and relaxing it with the learned potential PET-OMat"}, "ground_state": {"method": "r²SCAN", "program": "dft", "energy_above_hull_meV_per_atom": 0, "magnetic_order": "none"}, "run_times": {"this_property": ["r²SCAN single point with band energies, 3 runs (9 atoms, 81 k-points): from 8 s (bands at 1 k-point) to 15 s (bands at 65 k-points) on 4 vCPUs (AMD EPYC), summing to 35 s.", "r²SCAN single point with band energies, 3 runs (9 atoms, 81 k-points): from 8 s to 17 s (both of those: bands at 320 k-points) on 16 vCPUs (AMD EPYC), summing to 40 s.", "BoltzTraP2, band interpolation and Boltzmann transport (9 atoms, 4 bands, 336 irreducible k-points): 6 s on 4 vCPUs (AMD EPYC).", "Together these used 13 vCPU-minutes."]}}